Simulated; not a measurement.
{"formula": "Cs3LaNb2O8", "space_group": "P-3m1", "property": "effective masses", "method": {"name": "r²SCAN without spin–orbit coupling or phonons, as the bare bands' conductivity masses, averaged over each edge's carriers at 300 K", "program": "The DFT code and BoltzTraP2 26.3.1", "known_error": "We have no test on bands as narrow as its holes', whose masses depend strongly on the functional, and whose real carriers often hop as small polarons, while in our tests the electrons' masses of 12 semiconductors were 8% off HSE06's."}, "notes": ["A carrier's mass is the harmonic mean over directions.", "The distance to the next band is the least at one k-point, among the states within 0.1 eV of the edge.", "The remaining notes are on the crystal's structure and ground state.", "In a wide-gap oxide of Ti, V, Nb, Ta, Mo or W, the gap in r²SCAN is typically 0 to 15% below the measured edge of absorption, by our tests."], "values": {"electron_mass_mₑ": 1.1, "electron_masses_by_direction_mₑ": {"in the ab plane": 0.86, "along c": 1.9}, "electron_density_of_states_mass_mₑ": 1.7, "effective_density_of_conduction_states_at_300_K_per_cm3": 5.5e+19, "conduction_bottom_at": "Γ", "distance_to_the_next_conduction_band_eV": 0.0, "hole_mass_mₑ": 5.6, "hole_masses_by_direction_mₑ": {"in the ab plane": 7.2, "along c": 4.0}, "hole_density_of_states_mass_mₑ": 11, "effective_density_of_valence_states_at_300_K_per_cm3": 9.7e+20, "valence_top_at": "M", "distance_to_the_next_valence_band_eV": 0.0}, "structure": {"cell": {"a": 6.462, "c": 8.382}, "sites": [["Cs", "1a", 0, 0, 0], ["Cs", "2d", "1/3", "2/3", 0.2964], ["La", "1b", 0, 0, 0.5], ["Nb", "2d", "1/3", "2/3", 0.7448], ["O", "2d", "1/3", "2/3", 0.9585], ["O", "6i", 0.1754, 0.8246, 0.6699]], "relaxed_in": "r²SCAN", "starting_structure": "a calculated one from the Alexandria database"}, "ground_state": {"method": "r²SCAN", "program": "dft", "energy_above_hull_meV_per_atom": 6, "magnetic_order": "none"}, "notes_on_the_results": {"notes": ["Two bands meet at the conduction bottom, to within 5 meV."]}, "run_times": {"this_property": ["r²SCAN single point with band energies (14 atoms, 36 k-points, bands at 31 k-points): 10 s on 4 vCPUs (AMD EPYC).", "r²SCAN single point with band energies, 4 runs (14 atoms, 36 k-points): from 12 s (bands at 199 k-points) to 21 s (bands at 320 k-points) on 16 vCPUs (Intel Xeon), summing to 63 s.", "BoltzTraP2, band interpolation and Boltzmann transport (14 atoms, 12 bands, 272 irreducible k-points): 7 s on 4 vCPUs (AMD EPYC).", "Together these used 18 vCPU-minutes."]}}